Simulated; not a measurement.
{"formula": "Na2PbNiF8", "space_group": "Cmmm", "property": "relaxed structure and formation energy", "method": {"name": "r²SCAN+U (U = 2.4 eV on Ni)", "program": "dft", "known_error": "On oxides and halides with a U in our tests, it missed measured formation enthalpies by 0.03 eV per atom and volumes by 1% on average. Its competing phases and elements may have used any of our builds. Put on one zero, their energies agreed within 0.13 meV per atom in nine of ten, but about one magnetic run in fifty ended in another state."}, "notes": ["A learned potential took the relaxation's first steps, and DFT finished it. No distortion of lower symmetry was looked for, except any that an order of spins or orbitals brings, so the crystal may be unstable against one.", "The values with spin–orbit coupling rest on a further run, with no atom moved and the spins started along c. All the others leave it out. In our tests on four compounds of Pb, formation energies lay 0.12 eV per atom below measured enthalpies on average without the coupling, and 0.03 below with it.", "The hull is built from a list of measured and predicted phases of these elements, in the same method. Most of those were relaxed by a learned potential and then loosely by DFT, which in a few left the potential's cell as it was.", "The energies of the metals with a U, and of O₂, F₂ and Cl₂, each have a shift that is fitted to measured formation enthalpies.", "In our tests on fluorides of Cr and Co, the method favoured the metal's higher valence by about 0.2 eV per metal atom, which bears on the energy above the hull.", "A label such as F1 counts that element's sites, in the structure's order.", "The formation energy is relative to bcc Na, fcc Pb, Ni's fitted energy and F₂'s fitted energy.", "Our list of phases has no other structure of this formula, so none was compared.", "Its gap is called direct or indirect in the zone of the magnetic cell, which is twice as large as the crystal's primitive cell and folds its bands.", "In our tests on five chlorides and bromides, the gap in r²SCAN with a U was up to 1.5 eV too narrow. We have tested no fluoride, whose gap may be several eV too narrow.", "r²SCAN+U can choose the wrong magnetic order, or give one to a crystal that really has none."], "caution": "Some of these results are doubtful; see the notes after them.", "values": {"formation_energy_eV_per_atom": -2.453, "energy_above_hull_meV_per_atom": 68, "band_gap_eV": 1.73, "gap_is_direct": false, "least_direct_gap_eV": 1.77, "density_g_per_cm3": 4.61, "volume_Å3_per_atom": 13.92, "magnetic_order": "antiferromagnetic", "kind_of_order_is_decided_in_this_method": false, "net_moment_μB_per_formula_unit": 0.0, "formation_energy_with_spin_orbit_eV_per_atom": -2.428, "band_gap_with_spin_orbit_eV": 1.75, "dimensions_of_bonding": 3, "is_polar": false, "nearest_neighbours_Å": {"Ni–F": 1.89, "Pb–F": 2.06, "Na–F": 2.19}, "neighbours": {"Na": "6 F (2 at 2.19, 2 at 2.28 and 2 at 2.32 Å) [NaF₆ octahedron, angles 77 to 95°]", "Pb": "6 F (2 at 2.06 and 4 at 2.10 Å) [PbF₆ octahedron, angles 79 to 101°]", "Ni": "6 F (2 at 1.89 and 4 at 2.13 Å, the nearest two 180° apart) [NiF₆ octahedron, uneven bonds, angles 77 to 103°]", "F1": "1 Pb at 2.06 Å and 2 Na at 2.28 Å", "F2": "1 Ni at 1.89 Å and 2 Na at 2.19 Å", "F3": "1 Pb at 2.10 Å, 1 Ni at 2.13 Å and 1 Na at 2.32 Å"}, "shortest_distances_of_other_pairs_Å": {"Na–Na": 3.02, "Pb–Ni": 3.29, "Na–Ni": 3.79, "Na–Pb": 3.91}, "lowest_mixture_of_other_formulas": [{"formula": "Na2PbF6", "space_group": "P4_2/mnm", "share_of_atoms": 0.75, "formation_energy_eV_per_atom": -2.591, "structure_is_by_analogy": true}, {"formula": "NiF2", "space_group": "P4_2/mnm", "share_of_atoms": 0.25, "formation_energy_eV_per_atom": -2.309, "structure_is_from": "the Materials Project"}], "energy_above_that_mixture_meV_per_atom": 68}, "structure": {"cell": {"a": 6.957, "b": 7.292, "c": 6.584}, "sites": [["Na", "4k", 0, 0, 0.2708], ["Pb", "2b", 0.5, 0, 0], ["Ni", "2c", 0.5, 0, 0.5], ["F", "4g", 0.2046, 0, 0], ["F", "4h", 0.2278, 0, 0.5], ["F", "8n", 0, 0.3177, 0.2468]], "relaxed_in": "r²SCAN+U (U = 2.4 eV on Ni)", "before_relaxation": {"source": "a calculated one from the Alexandria database", "space_group": "P2/m", "cell": {"a": 5.099, "b": 6.7, "c": 5.168, "beta": 93.32}, "sites": [["Na", "2i", 0, 0.2714, 0], ["Pb", "1g", 0.5, 0, 0.5], ["Ni", "1h", 0.5, 0.5, 0.5], ["F", "2m", 0.2119, 0, 0.197], ["F", "2n", 0.2342, 0.5, 0.2233], ["F", "4o", 0.3117, 0.2462, 0.673]]}}, "notes_on_the_results": {"notes": ["The lowest orders that were compared lie within 1 meV per magnetic atom of each other, so in this method the crystal would order only below about 10 K, if at all, unless other pairs of spins couple more strongly.", "The crystal's relaxation began in space group P2/m with 12 atoms in the primitive cell, and ended within 0.03 Å of the higher symmetry of space group Cmmm.", "Through its 6 F, Na shares edges with 2 Na, and corners with 4 Pb and 4 Ni. Through its 6 F, Pb shares edges with 2 Ni, and corners with 8 Na. Through its 6 F, Ni shares edges with 2 Pb, and corners with 8 Na.", "The magnetic order is undecided, since the lowest states are too close to rank with confidence.", "Occupations of the d shells' natural orbitals, out of 1 for each spin, with U = 2.4 eV on Ni: Ni, majority 1.00 × 4, 0.99 and minority 1.00 × 2, 0.99, 0.13, 0.06."]}, "run_times": {"relaxation_and_ground_state": ["The learned potential PET-OMat, first guess at the structure, which DFT may not use (12 atoms): 9 s on 4 vCPUs (Intel Xeon).", "r²SCAN+U single point, 8 runs: from 9 s (12 atoms, 60 k-points, light settings) to 23 s (12 atoms, 60 k-points, spin-polarised) on 4 vCPUs (Intel Xeon), summing to 2.2 min.", "r²SCAN+U single point, 5 runs (24 atoms, spin-polarised): from 7 s (36 k-points, light settings) to 15 s (120 k-points) on 16 vCPUs (Intel Xeon), summing to 55 s.", "r²SCAN+U relaxation, 4 runs (spin-polarised): from 12 s (12 atoms, 216 k-points, 2 steps) to 20 s (24 atoms, 30 k-points, 5 steps) on 16 vCPUs, summing to 63 s.", "r²SCAN+U single point with band energies, 3 runs (24 atoms, spin-polarised): from 13 s (120 k-points, bands at 10 k-points) to 43 s (120 k-points, bands at 65 k-points) on 16 vCPUs, summing to 74 s.", "r²SCAN+U+SOC single point with band energies (24 atoms, 16 k-points, bands at 11 k-points): 53 s on 16 vCPUs (Intel Xeon).", "Together these used 75 vCPU-minutes."]}}